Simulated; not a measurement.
{"formula": "NiPtAu2", "space_group": "P4mm", "property": "plasma frequency and Fermi velocity", "method": {"name": "r²SCAN", "program": "The DFT code and BoltzTraP2 26.3.1", "known_error": "In our tests on 28 metals, its plasma frequencies missed the measured ones by 13% in the median and were mostly too high, most of all in the magnets Fe and FeSn, at 1.7 and 2.6 times the measured."}, "notes": ["BoltzTraP2 interpolated the bands from 1056 irreducible k-points. The sums over the Fermi surface are at 300 K, without spin–orbit coupling. The plasma frequency is Drude's, unscreened. All electrons are taken to have one mean free path λ, which isn't calculated. Correlations that make electrons heavier are left out.", "These are the figures of the magnetic order that is given, and can change much with that order.", "The remaining notes are on the crystal's structure and ground state.", "r²SCAN can give a metal moments that are too large, or that the real one lacks, and can choose the wrong order."], "caution": "The crystal's structure or ground state is in some doubt; see the notes after the results.", "values": {"plasma_frequency_eV": 4.5, "rms_fermi_velocity_1e5_m_per_s": 4.2, "resistivity_times_mean_free_path_1e-16_ohm_m2": 11.9, "lowest_plasma_frequency_eV": 3.39, "highest_plasma_frequency_eV": 4.97, "resistivity_times_mean_free_path_along_best_axis_1e-16_ohm_m2": 9.55, "resistivity_times_mean_free_path_along_worst_axis_1e-16_ohm_m2": 23.2}, "structure": {"cell": {"a": 2.818, "c": 7.71}, "sites": [["Ni", "1a", 0, 0, 0], ["Pt", "1b", 0.5, 0.5, 0.2095], ["Au", "1a", 0, 0, 0.4823], ["Au", "1b", 0.5, 0.5, 0.7669]], "relaxed_in": "r²SCAN", "starting_structure": "a calculated one from the Alexandria database"}, "ground_state": {"method": "r²SCAN", "program": "dft", "energy_above_hull_meV_per_atom": 69, "magnetic_order": "antiferromagnetic", "kind_of_order_is_decided_in_this_method": false}, "notes_on_the_results": {"notes": ["The plasma frequency is 4.97 eV in the ab plane and 3.39 along c, with a root mean square of 4.50. On their own k-mesh, these sums have 0.67 states per eV and atom at the Fermi level.", "The resistivity times λ is 9.55 × 10⁻¹⁶ Ω m² in the ab plane and 23.2 along c, with a harmonic mean of 11.9.", "The remaining notes are on the crystal's structure and ground state.", "The magnetic order is undecided, since the lowest states are too close to rank with confidence."]}, "run_times": {"this_property": ["r²SCAN single point with band energies, 9 runs (8 atoms, 1,728 k-points, spin-polarised): from 30 s (bands at 77 k-points) to 83 s (bands at 429 k-points) on 16 vCPUs, summing to 8.1 min.", "BoltzTraP2, band interpolation and Boltzmann transport, 4 runs (8 atoms, 26 bands): from 20 s (180 irreducible k-points) to 35 s (1,056 irreducible k-points) on 4 vCPUs (AMD EPYC), summing to 97 s.", "Together these used 2.3 vCPU-hours."]}}